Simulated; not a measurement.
{"formula": "Co2Rh4Ir3", "space_group": "C2/m", "property": "Mössbauer parameters", "of": {"nucleus": "193Ir"}, "method": {"name": "r²SCAN", "program": "dft", "known_error": "These runs use the DFT code's usual PAW data, as the ground state did."}, "notes": ["The hyperfine field rests on the calculated magnetic order, leaves out its orbital and dipolar parts, which can be as large, and isn't given as a value. It has hardly been tested at this nucleus, and may be several times off.", "Spin–orbit coupling is left out, which can move the gradients at and beside Ir. In our tests it moved some heavy elements' by next to nothing, and Bi's in Bi₂Se₃ by over half.", "The gradients are those of the magnetic state, whose order, uneven filling of the orbitals or slight distortion can give a site a gradient or an asymmetry that the structure's symmetry forbids.", "Where the asymmetry is near 1, the signs and Vzz's axis say little.", "The remaining notes are on the crystal's structure and ground state.", "r²SCAN puts the magnetic metals Cr, Fe and Co too low in energy beside many of their compounds, so one that has been made can seem unstable, most of all where that element is among its competing phases.", "r²SCAN can give a metal moments that are too large, or that the real one lacks, and can choose the wrong order."], "structure": {"cell": {"a": 11.4, "b": 3.778, "c": 5.915, "beta": 109.03}, "sites": [["Co", "4i", 0.3374, 0, 0.9975], ["Rh", "4i", 0.2234, 0, 0.3228], ["Rh", "4i", 0.446, 0, 0.6662], ["Ir", "2a", 0, 0, 0], ["Ir", "4i", 0.1145, 0, 0.6775]], "relaxed_in": "r²SCAN", "starting_structure": "a calculated one from the Alexandria database"}, "values": {"sites": {"Ir1": {"isomer_shift_mm_per_s": 0.84, "quadrupole_splitting_mm_per_s": 1.03, "Vzz_1e21_V_per_m2": 5.82, "asymmetry": 0.97, "contact_hyperfine_field_T": null}, "Ir2": {"isomer_shift_mm_per_s": 0.63, "quadrupole_splitting_mm_per_s": 0.58, "Vzz_1e21_V_per_m2": 3.67, "asymmetry": 0.36, "Vzz_axis": "at 36° to its shortest bond (to Co)", "contact_hyperfine_field_T": null}}, "mean_isomer_shift_mm_per_s": 0.7}, "ground_state": {"method": "r²SCAN", "program": "dft", "energy_above_hull_meV_per_atom": 50, "magnetic_order": "antiferromagnetic"}, "notes_on_the_results": {"notes": ["The parameters are for atoms at rest. Velocities are for the γ ray of 73 keV. The splitting has the sign of eQVzz, for the ground level's tabulated quadrupole moment Q of +751 mb (Stone, IAEA, INDC(NDS)-0833, 2021). A site's number counts its element's sites in the structure's order.", "At Ir1 the asymmetry is so near 1 that the quadrupole splitting and Vzz have no sign.", "At Ir1 the calculation gives a contact hyperfine field of zero.", "At Ir2 the calculation gives a contact hyperfine field of size 25.0 T.", "By Löwdin's projections in the DFT code, Ir1's d orbitals hold 7.88 electrons, and dxy + dx²−y² − (dxz + dyz)/2 − dz² is −0.05, with z along the axis of Vzz; Ir2's d orbitals hold 7.90 electrons, and dxy + dx²−y² − (dxz + dyz)/2 − dz² is −0.04, with z along the axis of Vzz. These counts move charge from anions to cations, so they compare only between sites with like neighbours, and to about 0.03 electron. A positive imbalance makes Vzz more positive, but uneven p orbitals, which aren't counted, often outweigh it.", "The isomer shift is against Ir metal, from the density at the nucleus by a straight line that is fitted to the measured shifts of 7 sites. So few sites make the known error itself unsure, and five of them are complex ions, which we calculated in salts of our own choice."]}, "run_times": {"this_property": ["r²SCAN single point with electric field gradients (18 atoms, 792 k-points, spin-polarised): 5.8 min on 16 vCPUs (Intel Xeon).", "r²SCAN single point with electric field gradients on a coarser k-mesh as a check (18 atoms, 378 k-points, spin-polarised): 2.7 min on 16 vCPUs (Intel Xeon).", "r²SCAN single point (18 atoms, 378 k-points, spin-polarised): 4.8 min on 16 vCPUs (Intel Xeon).", "Together these used 3.5 vCPU-hours."]}}